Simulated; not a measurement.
{"formula": "Sr2Rh2Sn", "space_group": "Fdd2", "property": "relaxed structure and formation energy", "method": {"name": "r²SCAN", "program": "dft", "known_error": "On alloys and other crystals with few anions or none in our tests, it missed measured formation enthalpies by 0.05 eV per atom and volumes by 1.5% on average. Its competing phases and elements may have used any of our builds. Put on one zero, their energies agreed within 0.13 meV per atom in nine of ten, but about one magnetic run in fifty ended in another state."}, "notes": ["A learned potential took the relaxation's first steps, and DFT finished it. No distortion of lower symmetry was looked for, except any that an order of spins or orbitals brings, so the crystal may be unstable against one.", "The values with spin–orbit coupling rest on a further run, with no atom moved. All the others leave it out.", "The hull is built from a list of measured and predicted phases of these elements, in the same method. Most of those were relaxed by a learned potential and then loosely by DFT, which in a few left the potential's cell as it was.", "In our tests the cohesive energies of 22 transition metals missed by 0.4 eV per atom on average, and a compound carries its elements' errors in proportion.", "The states at the Fermi level are averaged over about 0.1 eV.", "The formation energy is relative to fcc Sr (ferromagnetic in r²SCAN, unlike the real metal; the moments lower that metal by about 8 meV per Sr atom), fcc Rh and grey Sn.", "r²SCAN puts grey tin, the reference for Sn, about 0.1 eV per atom too far below white tin, the metal (against the real difference in Mehl et al., arXiv:2010.07168). So a metal's formation energy can be about 0.1 eV too high for each Sn atom, as our fit to measured intermetallics also finds, with a wide scatter. That changes its energy above the hull only where elemental Sn is a competing phase."], "values": {"formation_energy_eV_per_atom": -0.535, "energy_above_hull_meV_per_atom": 39, "cohesive_energy_eV_per_atom": 4.08, "band_gap_eV": 0.0, "states_at_fermi_level_per_eV_per_atom": 0.62, "unenhanced_sommerfeld_coefficient_mJ_per_K2_per_mol_of_atoms": 1.47, "density_g_per_cm3": 6.63, "volume_Å3_per_atom": 25.04, "magnetic_order": "none", "formation_energy_with_spin_orbit_eV_per_atom": -0.533, "band_gap_with_spin_orbit_eV": 0.0, "states_at_fermi_level_with_spin_orbit_per_eV_per_atom": 0.62, "dimensions_of_bonding": 3, "is_polar": true, "nearest_neighbours_Å": {"Rh–Sn": 2.6, "Sr–Rh": 3.18}, "neighbours": {"Sr": "6 Rh at 3.18 to 3.36 Å, 4 Sn at 3.49 to 3.67 Å and 5 Sr (2 at 3.75, 2 at 3.88 and 1 at 3.97 Å)", "Rh": "2 Sn at 2.60 and 2.62 Å (146° apart), 2 Rh at 3.04 Å and 6 Sr at 3.18 to 3.36 Å", "Sn": "4 Rh (2 at 2.60 and 2 at 2.62 Å) and 8 Sr at 3.49 to 3.67 Å [icosahedron]"}, "lowest_mixture_of_other_formulas": [{"formula": "Sr3Rh2Sn2", "space_group": "Pbcm", "share_of_atoms": 0.7, "formation_energy_eV_per_atom": -0.683, "structure_is_from": "Alexandria"}, {"formula": "SrRh2", "space_group": "Fd-3m", "share_of_atoms": 0.3, "formation_energy_eV_per_atom": -0.278, "structure_is_from": "the Materials Project"}], "energy_above_that_mixture_meV_per_atom": 26}, "structure": {"cell": {"a": 10.614, "b": 15.848, "c": 5.955}, "sites": [["Sr", "16b", 0.0781, 0.201, 0], ["Rh", "16b", 0.0855, 0.1284, 0.4981], ["Sn", "8a", 0, 0, 0.2676]], "relaxed_in": "r²SCAN", "before_relaxation": {"source": "a calculated one, made by putting other elements into a structure from the Materials Project or the Crystallography Open Database and relaxing it with the learned potential PET-OMat", "space_group": "Fdd2", "cell": {"a": 10.671, "b": 15.995, "c": 5.987}, "sites": [["Sr", "16b", 0.0786, 0.2008, 0], ["Rh", "16b", 0.0847, 0.1283, 0.5006], ["Sn", "8a", 0, 0, 0.2668]]}}, "notes_on_the_results": {"notes": ["The crystal lies 39 meV per atom above another structure of this formula, one from OQMD in space group C2/c. That structure has a formation energy of −0.575 eV per atom and 24.5 Å³ per atom, and is listed with 10 atoms in its primitive cell. On its own mesh of k-points, that structure's gap is zero in r²SCAN.", "No lower state came from starting with parallel or opposed spins."]}, "run_times": {"relaxation_and_ground_state": ["r²SCAN single point, 6 runs (10 atoms): from 12 s (144 k-points, light settings) to 50 s (144 k-points, spin-polarised, light settings) on 4 vCPUs, summing to 2.8 min.", "r²SCAN single point, 6 runs: from 9 s (10 atoms, 144 k-points, spin-polarised, light settings) to 53 s (20 atoms, 96 k-points, spin-polarised, light settings) on 16 vCPUs, summing to 2.4 min.", "r²SCAN relaxation (10 atoms, 160 k-points, 5 steps): 8 s on 16 vCPUs (AMD EPYC).", "r²SCAN single point with band energies (10 atoms, 192 k-points, bands at 195 k-points): 30 s on 16 vCPUs (Intel Xeon).", "r²SCAN single point with density of states (10 atoms, 75 k-points, 600-point k-mesh for the density of states): 10 s on 16 vCPUs (AMD EPYC).", "r²SCAN+SOC single point with density of states (10 atoms, 75 k-points, 600-point k-mesh for the density of states): 60 s on 16 vCPUs (Intel Xeon).", "Together these used 78 vCPU-minutes."]}}